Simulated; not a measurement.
{"property": "capture of carriers at a defect's level", "host": "wurtzite AlN", "formula": "AlN", "space_group": "P6_3mc", "defect": "C on a site of N next to Mg on a site of Al", "symbol": "C_N–Mg_Al", "level": "(-1/-2)", "series": ["Capture at the levels of C_N–Mg_Al in wurtzite AlN", "Capture at the (-1/-2) level of C_N in wurtzite AlN, alone and with a neighbouring defect", "Capture at the (-1/-2) level of Mg_Al in wurtzite AlN, alone and with a neighbouring defect"], "method": "Every value is calculated by DFT, and not measured, in our plane-wave PAW DFT code. Each is under its method's name: the screened hybrid HSE06; DD-r²SCAN, which is r²SCAN with a share of 1/ε∞ = 0.236 of unscreened exact exchange; the middle-range hybrid HISS; or plain r²SCAN, whose gap is too narrow. The cell has 160 sites, on r²SCAN's lattice, with one mean-value k-point and smooth cutoffs centred on 480 eV (HSE06 and HISS) and 510 eV (DD-r²SCAN and r²SCAN). Each charge's start came from a search of many sites, shapes and spins in r²SCAN and HSE06, on an earlier build. HSE06 relaxed those starts. To find two states that a downhill path joins, one charge's structure is then given the other charge and relaxed. Each method relaxed both states at those spins, and followed each along the line through the minima, with closed shells kept unpolarised. Lower electronic states were searched for at both minima's structures, and not at the other points. The points take a looser SCF tolerance than the default, which moved a test's energy by under 0.2 meV. Where the carrier leaves its orbital on the defect, the difference of the two curves is extended as a straight line. Levels have Kumagai and Oba's correction (Phys. Rev. B 89, 195205), and count from that method's own band edges. The ions beyond the cell are added, as a second vibration that a point charge displaces, to the relaxation energies, Huang–Rhys factors, light, barriers and cross-sections. Cross-sections follow Alkauskas, Yan and Van de Walle (Phys. Rev. B 90, 075202), on each method's anharmonic curves. All take HSE06's electron–phonon coupling with the bands within 26 meV of the edge, uncorrected for the cell's charge, and a point charge's Sommerfeld factor at HSE06's harmonic mean mass. That analysis is by our own code. There is no spin–orbit coupling, dispersion term, vibrational entropy or narrowing of the gap by vibrations.", "lab_check": {"result": "This kind missed most of the marks that were set before it was compared with measurements. Only its levels passed. The figures are HSE06's, mostly for Si, Ge and GaN, and no gate oxide or silicon nitride was checked.", "levels": "Passed in HSE06 and DD-r²SCAN, and missed in the other two. 55 of 57 were found, and missed by 0.13 eV on average (10% of the gap), and by up to 0.67. DD-r²SCAN's missed by 0.13, HISS's by 0.18 and r²SCAN's by 0.28. Differences within a host missed by 0.14 eV, which is 90% of their mean size, though those over 0.2 eV had the right sign in 93% of pairs. The only three in oxides (Ga₂O₃ and ZnO) were all about 0.4 eV too shallow (34 to 71% of their depth). HSE06's gaps of GaN and AlN are 8% too narrow, and the other hybrids' 5 to 16% too wide. Oxides' gaps may be further off.", "relaxation_energies": "Missed. 20 were too large by 0.17 eV on average (53% of the measured mean), as an offset and not a factor, and the other hybrids' were larger still. In GaN about 0.07 eV of that comes from how the measured ones are defined. Changes within a host were good to 28%, and those over 0.1 eV had the right sign in 96% of pairs. Ten phonon energies were 37% too low, largely as they leave out the ions beyond the cell.", "light": "Missed. All 16 energies were too low, by 0.45 eV on average (17%; DD-r²SCAN's missed by 12% and HISS's by 11%) and by up to 1.3 in ZnO, though changes over 0.2 eV within a host all had the right sign. Ten widths in GaN were within 11% on average, but their order was unreliable.", "cross_sections": "Missed badly. 30 of 44 got a value. The 16 that release under three times their relaxation energy were off by a median factor of 10, and by up to 10⁵. The other 14 were off by a median factor of about 6,000, and by up to 10¹⁰ or more, nearly all too low, as were all 7 at attractive centres.", "barriers": "Missed. The cross-sections' own had a value for only 11, which missed by 0.02 eV on average, or as much as their size. Of the 16 classical barriers on the curves, 8 were under 0.1 eV, and the rest were 0.12 to 2.3 eV. So a high barrier or a small cross-section here doesn't show that the real capture is slow."}, "known_error": "A random sample, of 69 levels of 25 defects, was repeated in HSE06 in a cell about twice as large, at one k-point. In gaps over 2 eV the levels moved by 0.3% of the gap on average, the relaxation energies by 1.5% of their mean and the barriers by 5% of theirs. In narrower gaps those were 1.3%, 7% and 27%, the last mostly in a few cases. Cross-sections typically moved under twofold, but at worst by over 10⁵ (in Ge). By the later, fuller set of those repeats, about one in nine distances between the minima, and one in seven Huang–Rhys factors, moved by 10% or more. Searching 26 crossings in all coordinates changed their barriers by about 20% of their mean, and lowered 5 by over 0.1 eV. In a small cell, VASP's HSE06 repeated 172 sums of the two relaxation energies to 0.3% of their mean in the wider gaps, and to 0.5% in the narrower. In one more it ended in another electronic state, and was 55% higher. A barrier that rests on an extended curve is rough. Searching 61 defects again, with three times the random moves, found a lower state at 7 of their 183 stable charges (4%).", "definitions": "Q is the mass-weighted distance along the straight line from the higher charge's minimum (x = 0) to the lower's (x = 1). A charge's relaxation energy is its energy at the other's structure above its own minimum. Its phonon energy is from the cell's curvature along Q about that minimum, and its Huang–Rhys factor counts the phonons in its relaxation. A barrier on the curves is the least classical energy at which the two states meet, with the carrier at its band's edge. Tunnelling or a crossing off the line can make a real activation energy far lower, and a repulsive centre's field adds to it. Marcus's is (released − λ)²/4λ, for the mean relaxation energy λ, where the two are within twofold. A capture is inverted if it releases more than the final charge's relaxation energy. Light's energies are vertical ones, between the level and that band's edge. They're given where they lie in the gap and both charges keep the carrier on the defect, and don't show that it glows. A width is at half height, for a Gaussian. It takes one vibration along the line for all those in the cell, and so is narrower than they would give wherever soft and stiff ones both take part. A cross-section is for direct capture by many phonons alone, into one final structure, and is the coefficient over √(3kT/m), with the density-of-states mass. It leaves out capture through excited or hydrogen-like states, other vibrations, Auger capture and light, so a real one can be far larger. The carrier is taken to be in its band, though many oxides trap holes by themselves. A host's atom between the sites, with an empty site beside it, has sometimes just swung aside by about 1 Å, with its bonds whole. A small v is a vacancy.", "notes_with_values_in_HSE06_unless_they_name_another_method": ["Some of these results are doubtful; see the notes after them."], "band_gap_eV": {"HSE06": 5.59, "DD-r²SCAN": 6.65, "HISS": 6.62, "r²SCAN": 4.91}, "level_above_valence_band_eV": {"HSE06": 3.05, "DD-r²SCAN": 3.65, "HISS": 3.62, "r²SCAN": 2.56}, "distance_between_the_minima_u½Å": {"HSE06": 1.3, "DD-r²SCAN": 1.31, "HISS": 1.28, "r²SCAN": 1.28}, "longest_move_of_an_atom_Å": {"HSE06": 0.16, "DD-r²SCAN": 0.16, "HISS": 0.15, "r²SCAN": 0.16}, "part_of_each_relaxation_energy_from_ions_beyond_the_cell_eV": 0.2, "states": [{"charge": -1, "net_spin_μB": 1, "structure_in_HSE06": "One C lies on a 4-fold site of N, with 3 Al at 1.91 Å and 1 Mg at 2.16 Å. One Mg lies on a 4-fold site of Al, with 3 N at 2.01 Å and 1 C at 2.16 Å. Those two atoms are 2.16 Å apart.", "relaxation_energy_eV": {"HSE06": 0.8, "DD-r²SCAN": 0.85, "HISS": 0.88, "r²SCAN": 0.77}, "phonon_energy_meV": {"HSE06": 55, "DD-r²SCAN": 57, "HISS": 58, "r²SCAN": 54}, "Huang_Rhys_factor": {"HSE06": 13.0, "DD-r²SCAN": 13.0, "HISS": 13.0, "r²SCAN": 12.0}}, {"charge": -2, "net_spin_μB": 0, "structure_in_HSE06": "One C lies on a 4-fold site of N, with 3 Al at 1.86 Å and 1 Mg at 2.08 Å. One Mg lies on a 4-fold site of Al, with 3 N at 2.05 Å and 1 C at 2.08 Å. Those two atoms are 2.08 Å apart.", "relaxation_energy_eV": {"HSE06": 0.78, "DD-r²SCAN": 0.82, "HISS": 0.84, "r²SCAN": 0.75}, "phonon_energy_meV": {"HSE06": 55, "DD-r²SCAN": 56, "HISS": 58, "r²SCAN": 54}, "Huang_Rhys_factor": {"HSE06": 12.0, "DD-r²SCAN": 13.0, "HISS": 13.0, "r²SCAN": 12.0}}], "electron_capture": {"reaction": "C_N–Mg_Al(-1) + e⁻ → C_N–Mg_Al(-2)", "centre": "repulsive", "energy_released_eV": {"HSE06": 2.55, "DD-r²SCAN": 2.99, "HISS": 2.99, "r²SCAN": 2.34}, "Marcus's_barrier_eV": {"HSE06": 0.97, "DD-r²SCAN": 1.4, "HISS": 1.33, "r²SCAN": 0.82}, "emitted_light_eV": {"HSE06": 1.77, "DD-r²SCAN": 2.18, "HISS": 2.15, "r²SCAN": 1.59}, "its_width_at_0_K_eV": {"HSE06": 0.54, "DD-r²SCAN": 0.55, "HISS": 0.56, "r²SCAN": 0.53}, "absorbed_light_that_frees_the_carrier_eV": {"HSE06": 3.35, "DD-r²SCAN": 3.85, "HISS": 3.87, "r²SCAN": 3.11}, "doubts_on_the_cross_section": "In HSE06 the capture releases over three times its relaxation energy, where one vibration gives far too little, and other routes usually take over.", "direct_multiphonon_cross_section_at_300_K_cm²": {"HSE06": "under 1e-24", "DD-r²SCAN": "under 1e-24", "HISS": "under 1e-24", "r²SCAN": 1.1e-23}, "in_HSE06": {"coupling_eV_per_u½Å": 0.024, "coupling_taken_at": "C_N–Mg_Al(-2)", "Sommerfeld_factor_at_300_K": 0.0077}}, "hole_capture": {"reaction": "C_N–Mg_Al(-2) + h⁺ → C_N–Mg_Al(-1)", "centre": "attractive", "energy_released_eV": {"HSE06": 3.05, "DD-r²SCAN": 3.65, "HISS": 3.62, "r²SCAN": 2.56}, "barrier_rests_on_an_extended_curve_in": "HSE06, DD-r²SCAN, HISS and r²SCAN", "barrier_on_the_curves_eV": {"DD-r²SCAN": "over 2.5"}, "Marcus's_barrier_eV": {"HSE06": 1.61, "DD-r²SCAN": 2.38, "HISS": 2.23, "r²SCAN": 1.06}, "emitted_light_eV": {"HSE06": 2.24, "DD-r²SCAN": 2.8, "HISS": 2.75, "r²SCAN": 1.79}, "its_width_at_0_K_eV": {"HSE06": 0.56, "DD-r²SCAN": 0.58, "HISS": 0.59, "r²SCAN": 0.54}, "absorbed_light_that_frees_the_carrier_eV": {"HSE06": 3.83, "DD-r²SCAN": 4.47, "HISS": 4.46, "r²SCAN": 3.32}, "doubts_on_the_cross_section": "In HSE06 the capture releases over three times its relaxation energy, where one vibration gives far too little, and other routes usually take over. An attractive centre often captures much faster through its hydrogen-like states.", "direct_multiphonon_cross_section_at_300_K_cm²": {"HSE06": 3.5e-23, "DD-r²SCAN": "under 1e-24", "HISS": "under 1e-24", "r²SCAN": 2.4e-20}, "in_HSE06": {"coupling_eV_per_u½Å": 0.042, "coupling_taken_at": "C_N–Mg_Al(-1)", "Sommerfeld_factor_at_300_K": 32.0, "coefficient_at_300_K_cm³_per_s": 3.3e-16, "cross_section_cm²": {"150 K": 1.8e-23, "450 K": 1.7e-22}, "its_activation_energy_near_300_K_eV": 0.07}}, "agreement_between_methods": {"the_level_lies": {"in the gap's upper half": "HSE06, DD-r²SCAN, HISS and r²SCAN"}, "the_lower_barrier_on_the_curves_is": {"the electron's": "HSE06, DD-r²SCAN, HISS and r²SCAN"}, "the_electron's_capture_is": {"inverted": "HSE06, DD-r²SCAN, HISS and r²SCAN"}, "the_hole's_capture_is": {"inverted": "HSE06, DD-r²SCAN, HISS and r²SCAN"}, "range_of_λ_among_the_hybrids_as_percent_of_its_mean": 8}, "atoms_in_HSE06": {"orbital_that_takes_the_carrier": "By Löwdin's projections at x = 0.5 and one k-point, which can make like atoms differ, it has 63% on C1 (mostly p), and 2% on the half of the atoms that is furthest from the defect.", "bonds_and_near_distances_that_change_most_Å_from_-1_to_-2": ["Al4–N7 1.928 → 2.043", "C1–Mg1 2.165 → 2.084", "Al3–C1 1.914 → 1.861", "Al2–C1 1.912 → 1.861", "Al1–C1 1.912 → 1.861", "N3–Mg1 2.013 → 2.053"], "columns": "atom | place at x = 0, in Å from the defect's middle | move to x = 1, in Å | moments at x = 0 and 1, in μB | Bader charges likewise", "nearest_atoms": ["C1 | 0.00 0.00 1.08 | 0.00 0.00 0.03 | 0.55 0.00 | -2.43 -3.05", "Mg1 | 0.00 0.00 -1.08 | 0.00 0.00 0.11 | 0.08 0.00 | 1.68 1.67", "Al1 | -1.62 0.94 1.48 | 0.04 -0.03 0.02 | 0.04 0.00 | 2.46 2.45", "Al2 | 1.62 0.94 1.48 | -0.04 -0.03 0.02 | 0.04 0.00 | 2.46 2.45", "Al3 | 0.00 -1.87 1.48 | 0.00 0.05 0.02 | 0.04 0.00 | 2.46 2.45", "N1 | 1.67 0.97 -1.64 | 0.00 0.00 -0.02 | 0.02 0.00 | -2.46 -2.47", "N2 | -1.67 0.97 -1.64 | 0.00 0.00 -0.02 | 0.02 0.00 | -2.46 -2.47", "N3 | 0.00 -1.94 -1.64 | 0.00 0.00 -0.02 | 0.02 0.00 | -2.46 -2.47", "Al4 | 0.00 0.00 3.91 | 0.00 0.00 -0.16 | 0.02 0.00 | 2.48 2.48", "N4 | 1.58 0.91 3.39 | 0.04 0.02 0.03 | 0.04 0.00 | -2.47 -2.50", "N5 | -1.58 0.92 3.40 | -0.04 0.02 0.03 | 0.04 0.00 | -2.47 -2.50", "N6 | 0.00 -1.83 3.39 | 0.00 -0.05 0.03 | 0.04 0.00 | -2.47 -2.50", "N7 | 0.00 0.00 5.83 | 0.00 0.00 -0.04 | 0.00 0.00 | -2.48 -2.47"]}, "curves_in_HSE06": {"columns": "x | Q in u½Å | the cell's energy in eV above its own minimum, of C_N–Mg_Al(-1) | of C_N–Mg_Al(-2). Brackets mark a point that the curve leaves out, as one charge's electrons are changing their state there or before it, and a dash one that wasn't obtained.", "points": ["-2.05 | -2.66 | 2.606 | 5.226", "-1.51 | -1.96 | 1.404 | 3.551", "-0.99 | -1.29 | 0.602 | 2.249", "-0.48 | -0.62 | 0.141 | 1.253", "0.00 | 0.00 | 0.000 | 0.579", "0.25 | 0.32 | 0.037 | 0.328", "0.50 | 0.65 | 0.150 | 0.147", "0.75 | 0.97 | 0.339 | 0.037", "1.00 | 1.30 | 0.603 | 0.000", "1.49 | 1.93 | 1.332 | 0.145", "1.99 | 2.58 | 2.370 | 0.610", "2.48 | 3.22 | (3.646) | 1.412", "2.98 | 3.87 | – | 2.614"]}, "host_crystal": {"primitive_cell_Å": ["3.1071 0.0000 0.0000", "-1.5536 2.6908 0.0000", "0.0000 0.0000 4.9789"], "supercell_matrix": [[-4, 0, 0], [1, -2, 2], [2, 5, 0]], "nearest_image_Å": 12.4, "means_over_directions_in_r²SCAN": {"optical_permittivity": 4.24, "static_permittivity": 8.23, "mean_longitudinal_optical_phonon_meV": 113}, "masses_of_one_band_and_valley_in_HSE06": {"electron": {"density_of_states": 0.3, "harmonic_mean": 0.3}, "hole": {"density_of_states": 1.6, "harmonic_mean": 0.64}}}, "notes_on_the_results": {"notes_with_values_in_HSE06_unless_they_name_another_method": ["In the search for starts this pair at -2 lay above its separated parts at every Fermi level, so there it isn't bound, and would last only while they can't move."]}, "run_times": ["HSE06 relaxation and search for lower electronic states in our DFT code, 3 runs (160 atoms): 16 to 21 s each on one H100.", "HSE06 in our DFT code: both charges' relaxations, the points of both curves, and the searches for lower electronic states (160 atoms): 116 s on one H100.", "HSE06 relaxation of the perfect supercell, and band edges in the primitive cell, in our DFT code (160 atoms): 16 s on one H200.", "HSE06 electron–phonon couplings with the band edges in our DFT code (160 atoms): 88 s on one H100.", "DD-r²SCAN in our DFT code: both charges' relaxations, the points of both curves, and the searches for lower electronic states (160 atoms): 173 s on one H100.", "DD-r²SCAN relaxation of the perfect supercell, and band edges in the primitive cell, in our DFT code (160 atoms): 17 s on one H200.", "HISS in our DFT code: both charges' relaxations, the points of both curves, and the searches for lower electronic states (160 atoms): 164 s on one H100.", "HISS relaxation of the perfect supercell, and band edges in the primitive cell, in our DFT code (160 atoms): 34 s on one H200.", "r²SCAN in our DFT code: both charges' relaxations, the points of both curves, and the searches for lower electronic states (160 atoms): 500 s on 32 vCPUs (AMD EPYC 9755).", "r²SCAN relaxation of the perfect supercell, and band edges in the primitive cell, in our DFT code (160 atoms): 12 s on one H200."]}